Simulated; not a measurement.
{"fragment": "CH3CH(CH)OH", "formula": "C3H6O", "face": "Co(0001)", "about": "Part of a network of reactions for the thermal atomic layer deposition of Co on itself. The slab was cut from the crystal at rev-vdW-DF2's lattice (a = 2.478, c = 4.003 Å), and is 6.0 Å thick, with its lowest 50% of atoms held. It's a magnet in rev-vdW-DF2, with up to 1.7 μB on an atom, and the learned potentials that proposed its structures take no spin. In rev-vdW-DF2's tests of this slab with Cl, CO and an adatom, a finer k-mesh than the energies' moved an energy of adsorption by up to 0.02 eV (1.2%), a wider cell (where the site was the same) by 0.01 eV (0.7%), and more held layers by 0.02 eV (0.9%), where the percentages are of those energies' mean size. r²SCAN+rVV10 makes the clean slab a stronger magnet than rev-vdW-DF2 does (1.80 μB an atom against 1.67), and can stand apart on it: counted from CH₄ and H₂, it puts a C atom 0.67 eV higher, against at most 0.13 on the pure metals without spin.", "method": "Plane-wave PAW DFT. rev-vdW-DF2 made the structures and vibrations, from starts that learned potentials proposed, and r²SCAN+rVV10, optB88-vdW and RPBE are single points on those structures. optB88-vdW is close kin to rev-vdW-DF2, so their agreement shows little, and RPBE has no dispersion, so it binds large fragments too weakly. A star marks what is adsorbed. Each fragment is alone in its cell on a clean face, where a film that grows is crowded and rough. Energies are electronic, with no zero-point energy unless they say so. The slab is Co64, with its lowest 32 atoms held, in a cell of 0.85 nm² by 25 Å, with a dipole correction. Its k-mesh is 2×2 shifted for structures and 3×3 shifted for energies, which are extrapolated from a Gaussian smearing of 0.2 eV. Each energy had a search for lower electronic states. rev-vdW-DF2's also tested for a magnet, and the other methods have spin only where it found one. Free molecules and solids were relaxed in rev-vdW-DF2 too, in cells and meshes of their own, and each method has one cutoff for them and the slab. Atoms count as bonded within 1.22 times the sum of their covalent radii plus 0.1 Å, and hollows of different stacking aren't told apart. Wavenumbers are with the slab held still, so by the reduced mass the stretch of a bond to one of its atoms is too low, by up to about half where that atom is much the lighter.", "search": "The learned potential PET-MAD relaxed 112 starts, which were made by docking it at random sites. It then tried 64 changes to the lowest. Another learned potential relaxed 144 more starts. DFT relaxed 5 of the proposed structures.", "known_errors": ["Against 9 binding energies of H, O and small molecules on Ru, Rh and Ir, derived from measurements, the mean absolute error was 0.33 eV (29% of the mean size) in rev-vdW-DF2, 0.49 (43%) in r²SCAN+rVV10, 0.33 (29%) in optB88-vdW and 0.29 (25%) in RPBE. In rev-vdW-DF2, all of them were too strong. RPBE's error is mostly that of NH₃ and two alkanes, which it binds too weakly or not at all. In rev-vdW-DF2, 7 differences between them of over 0.2 eV (0.61 on average) were 25% off, and 100% had the right sign. So rev-vdW-DF2 missed our pass mark (0.2 eV and 25%, with differences under 50% off and 85% right in sign). Trends between faces are barely tested. No measured case had a halogen, a precursor or a large ligand, or was on Mo or a compound.", "A random 75 early fragments were searched again, about three times as hard and from another seed. In rev-vdW-DF2 that found a state over 0.1 eV lower (3% of a mean formation energy) in 6 of them, by at most 0.8 eV. The larger ones among them had had about 50 to 65 starts on PET-MAD, where later ones have 112."], "first_starts_that_became_something_else_on_PET-MAD": {"CH3CH(C)OH* + H*": 9, "CH3C(CH)OH* + H*": 6, "CH3C(CH2)OH*": 3}, "formation_energy_eV": {"reaction": "3 CH4(g) + H2O(g) → CH3CH(CH)OH* + 4 H2(g)", "rev-vdW-DF2": 2.44, "r²SCAN+rVV10": 2.74, "optB88-vdW": 2.45, "RPBE": 3.99, "range": "1.55 eV, 53% of their mean size (0.30 eV without RPBE)", "signs": "agree"}, "in_rev-vdW-DF2": {"bonded": "C to 3 Co; H to 1 Co; O to 1 Co", "bonds_to_the_slab_Å": {"C1–Co(s)": [1.94, 1.94, 2.09], "H2–Co(s)": [1.82], "O9–Co(s)": [2.17]}, "own_bonds_Å": {"C1–H2": 1.16, "C1–C3": 1.52, "C3–C5": 1.52, "C3–O9": 1.47}, "bader_charge_e": -0.46, "bader_charges_e": {"C1": -0.48, "C3": 0.45, "C5": 0.01, "O9": -1.05}, "work_function_eV": {"clean": 5.21, "with_it": 4.22}, "d_band_centre_of_the_bonded_atoms_when_clean_eV": -1.39, "moment_of_the_cell_μB": {"clean": 106.89, "with_it": 105.59}, "largest_move_of_a_slab_atom_Å": 0.1, "wavenumbers_cm-1": "69 86 110 202 236 246 348 351 462 509 566 634 789 893 979 1019 1054 1220 1243 1287 1327 1352 1434 1437 2358 2912 2934 3006 3019 3563", "poses_and_their_eV_above_it_on_the_structures_mesh": [["C to 3 Co; H to 1 Co; O to 1 Co", 0.0], ["C to 3 Co; O to 1 Co", 0.02], ["C to 3 Co; H to 1 Co", 0.19]], "structure_Å": "C1 0.00 0.00 1.37; H2 0.96 -0.50 1.80; C3 -0.76 0.44 2.61; H4 -0.17 1.22 3.12; C5 -1.05 -0.70 3.59; H6 -1.58 -0.32 4.47; H7 -1.66 -1.47 3.09; H8 -0.12 -1.17 3.91; O9 -2.01 1.11 2.24; H10 -2.75 0.51 2.45; Co(s) 1.41 -0.80 0.06; Co(s) 0.20 1.37 0.01; Co(s) -1.08 -0.85 0.00; Co(s) -2.30 1.35 0.10"}, "run_times": ["a search for a fragment's poses with the learned potential PET-MAD (74 atoms): 661 s on 16 vCPUs (Intel Xeon).", "relaxations with a learned potential, and not DFT (74 atoms): 24 s on one shared H100.", "rev-vdW-DF2 relaxation of a slab, 6 runs (64 to 74 atoms): 82 to 358 s each on 16 vCPUs (AMD EPYC, Intel Xeon).", "rev-vdW-DF2 single point on a slab, with a search for lower electronic states, 3 runs (64 to 74 atoms): 125 to 431 s each on 16 vCPUs (AMD EPYC, Intel Xeon).", "r²SCAN+rVV10 single point on a slab, with a search for lower electronic states, 2 runs (64 to 74 atoms): 301 to 839 s each on 16 vCPUs (AMD EPYC, Intel Xeon).", "optB88-vdW single point on a slab, with a search for lower electronic states, 2 runs (64 to 74 atoms): 136 to 204 s each on 16 vCPUs (AMD EPYC).", "RPBE single point on a slab, with a search for lower electronic states, 2 runs (64 to 74 atoms): 103 to 286 s each on 16 vCPUs (AMD EPYC).", "rev-vdW-DF2 force constants of an adsorbate by finite differences in the DFT code, 2 runs (74 atoms): 809 to 1,505 s each on 16 vCPUs (Intel Xeon)."]}